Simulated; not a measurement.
{"formula": "TbFeO3", "space_group": "Pnma", "property": "surface energy and band edges", "of": {"face": "(0 0 1)", "termination": "2 O, with O at 0.45 Å beneath it as cut"}, "method": {"name": "r²SCAN+U (U = 2.5 eV on Fe) on a slab, with HSE06 for the band edges that are marked so", "program": "our DFT code", "known_error": "Magnets with a gap are untested, and on ten faces of other crystals ionisation energies were on average 0.8 eV too low in r²SCAN and 0.4 eV off in HSE06, and up to 1.7 and 1.1 too low. No slab in those tests had a U."}, "notes": ["The slab was started in the crystal's magnetic order, and no other was tried at the face.", "The moments are sizes, for each element's outermost atoms, however deep those lie. Each is within a sphere whose radius is about 0.4 of its atom's shortest bond, so a change in that bond at the face changes the value by that alone.", "The cut breaks 14.0 Tb–O (2.25 to 2.50 Å) and 9.3 Fe–O (2.01 Å) bonds per nm², for the two new faces together.", "With a U, the d or f electrons at a face may have several states, and no other was sought.", "The band edges leave out the 4f levels of Tb, which may really lie in the gap and set the ionisation energy or the affinity.", "The slab is bare and stoichiometric. A learned potential (PET-OMat) chose its cut and starting positions, from which r²SCAN+U relaxed it, with its middle held. A reconstruction may have been missed.", "The remaining notes are on the crystal's structure and ground state.", "Tb is calculated as trivalent, with its 4f electrons held in the core, so their moment and levels are left out. Its PAW file is pslibrary's, regenerated with an added f projector that was set by agreement with VASP.", "Tb's filled 4f level can really lie above the anions' bands, and narrow the gap greatly.", "In our tests on oxides, the gap in r²SCAN with a U missed measured ones by 0.5 eV on average, and was about as often too wide as too narrow.", "r²SCAN+U can choose the wrong magnetic order, or give one to a crystal that really has none."], "structure": {"cell": {"a": 5.61, "b": 7.638, "c": 5.297}, "sites": [["Tb", "4c", 0.0681, 0.25, 0.4812], ["Fe", "4a", 0, 0, 0], ["O", "4c", 0.462, 0.25, 0.6096], ["O", "8d", 0.1967, 0.5566, 0.6942]], "relaxed_in": "r²SCAN+U (U = 2.5 eV on Fe)", "starting_structure": "a measured one from the Crystallography Open Database", "slab": {"atoms": 60, "thickness_A": 15.9, "surface_cell": {"a": 5.61, "b": 7.64, "gamma": 90.0}}}, "values": {"surface_energy_J_per_m2": 1.52, "ionisation_energy_eV": 5.94, "electron_affinity_eV": 3.26, "ionisation_energy_hse06_eV": 6.54, "electron_affinity_hse06_eV": 2.9, "gap_at_face_eV": 2.68, "tensile_surface_stress_averaged_over_directions_N_per_m": 2.1, "outer_atoms_move_out_from_slab_middle_A": {"O": -0.21}, "moment_within_spheres_of_topmost_atoms_μB": {"Fe": 3.79}, "their_moment_within_spheres_in_the_crystal_μB": {"Fe": 3.93}}, "ground_state": {"method": "r²SCAN+U", "program": "our DFT code", "energy_above_hull_meV_per_atom": 0, "magnetic_order_without_4f_moments": "antiferromagnetic"}, "run_times": {"this_property": ["The learned potential PET-OMat, first guess at the structure, which DFT may not use (20 atoms): 10 s on 4 vCPUs (Intel Xeon).", "The learned potential PET-OMat, screening and relaxations of candidate slabs, 5 runs: from 99 s (at most 96 atoms, 1 face) to 4.1 min (at most 96 atoms, 11 faces) on 16 vCPUs (AMD EPYC), summing to 13 min.", "Our DFT code, r²SCAN+U relaxation in a fixed cell, 2 runs (40 atoms, spin-polarised, cell with vacuum, 5 steps): 5 s (9 k-points) and 6 s (12 k-points) on one H100 GPU.", "Our DFT code, r²SCAN+U single point, 3 runs (spin-polarised): from 16 s (20 atoms, 60 k-points) to 93 s (40 atoms, 12 k-points, cell with vacuum) on 4 vCPUs, summing to 2.8 min.", "Our DFT code, r²SCAN+U single point (40 atoms, 12 k-points, spin-polarised, cell with vacuum): 31 s on 16 vCPUs (AMD EPYC).", "Our DFT code, r²SCAN+U relaxation in a fixed cell, 4 runs (spin-polarised, cell with vacuum): from 77 s (60 atoms, 9 k-points, 6 steps) to 12 min (120 atoms, 12 k-points, 7 steps) on 16 vCPUs (AMD EPYC), summing to 19 min.", "Our DFT code, r²SCAN+U single point, 14 runs (spin-polarised): from 12 s (20 atoms, 4×4×4 k-mesh) to 28 min (60 atoms, 110 k-points, cell with vacuum) on 16 vCPUs, summing to 57 min.", "Our DFT code, r²SCAN+U single point with band energies, 3 runs (spin-polarised, cell with vacuum): from 2.0 min (60 atoms, 12 k-points, bands at 22 k-points) to 11 min (120 atoms, 15 k-points, bands at 22 k-points) on 16 vCPUs (AMD EPYC), summing to 16 min.", "Our DFT code, r²SCAN+U single point with band energies (20 atoms, 32 k-points, bands at 1 k-point, spin-polarised): 19 s on 4 vCPUs (AMD EPYC).", "Our DFT code, HSE06 single point with band energies (20 atoms, 32 k-points, bands at 1 k-point, spin-polarised): 1.9 min on 16 vCPUs (AMD EPYC).", "Our DFT code, HSE06 single point, 2 runs (40 atoms, 6 k-points, spin-polarised, cell with vacuum): 27 to 37 min each on 16 vCPUs (AMD EPYC).", "Our DFT code, HSE06 single point (80 atoms, 6 k-points, spin-polarised, cell with vacuum): 1.9 h on 32 vCPUs (AMD EPYC).", "Our DFT code, HSE06 single point, with its SCF unconverged (80 atoms, 6 k-points, spin-polarised, cell with vacuum): 18 min on 32 vCPUs (AMD EPYC).", "Together these used 118 vCPU-hours and 11 s of an H100.", "These runs were for 4 cuts of its faces together."]}}